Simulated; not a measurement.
{"formula": "ErMoO4Cl", "space_group": "C2/m", "property": "point defect", "of": {"defect": "Er on Mo's site"}, "method": {"name": "HSE06 supercell at one k-point, with the atoms held where r²SCAN left them after a search in PBEsol, and corrected for its size, with the 4f electrons of Er held in the core, as many as Er³⁺ has", "program": "VASP 6.6.1, with our DFT code for the band gap and the permittivities, and pydefect 0.10.1 for the correction", "known_error": "This sort of defect wasn't checked systematically, but donors' levels deeper than 0.1 eV were 0.3 eV from measured ones on average, and anion vacancies' 0.5 eV; any level at which the 4f shell of Er gains or loses an electron is missing, and so is any charge that needs one."}, "notes": ["Charges from +1 to −3 were calculated, in a supercell of 56 atoms whose images lie 9.9 Å apart. There, at one mean-value k-point, away from Γ, VASP relaxed 19 defect structures with PBEsol, and then, with r²SCAN, the best at each charge that the defect held. A relaxation stops, often at its first step in the second functional, once it is predicted to gain under 4 meV more in the first or 8 meV in the second, and that gain is counted. One that runs out of steps may have up to 50 meV left. The size correction (after Kumagai and Oba) uses a static permittivity of 8.2 to 10.2 by axis.", "This Er has no valence electron left to give once the defect's charge is −3, so at +1 the further holes are on the host's atoms. Only the nearest neighbours are listed, so longer bonds may be left out.", "The remaining notes are on the crystal's structure and ground state.", "Er is calculated as trivalent, with its 4f electrons held in the core, so their moment and levels are left out. Its PAW file is pslibrary's, regenerated with an added f projector that was set by agreement with VASP.", "The gap in r²SCAN is usually too narrow, but the 4f levels that are left out, above all Pr's and Tb's, can really lie inside a wide gap, and make the real one narrower still."], "caution": "Some of these results are doubtful; see the notes after them.", "values": {"host_band_gap_eV": 3.76, "stable_charges": null, "transition_levels": [{"charges": "+1/0", "above_valence_band_eV": 0.76, "below_conduction_band_eV": 3.0}, {"charges": "0/-2", "above_valence_band_eV": null, "below_conduction_band_eV": null}, {"charges": "-2/-3", "above_valence_band_eV": 2.22, "below_conduction_band_eV": 1.53}]}, "structure": {"cell": {"a": 10.157, "b": 7.162, "c": 6.785, "beta": 107.41}, "sites": [["Er", "4i", 0.2229, 0, 0.1105], ["Mo", "4i", 0.3626, 0, 0.7314], ["O", "4i", 0.2954, 0, 0.4636], ["O", "4i", 0.4569, 0, 0.1989], ["O", "8j", 0.2006, 0.309, 0.1534], ["Cl", "4i", 0.0093, 0, 0.7645]], "relaxed_in": "r²SCAN", "starting_structure": "a calculated one from the Materials Project"}, "ground_state": {"method": "r²SCAN", "program": "our DFT code", "energy_above_hull_meV_per_atom": 0, "magnetic_order_without_4f_moments": "none"}, "notes_on_the_results": {"notes": ["VASP then ran HSE06 on five of the defect's structures and on the perfect cell, with the atoms held. Those are the states that were stable in r²SCAN or might become so, and the hybrid hasn't tested any other charge. The valence-band top is the perfect cell's highest level, moved by r²SCAN's step from its k-point to the true top, and the gap of 3.8 eV is HSE06's by our DFT code. The 4f electrons of Er are held in the core, so any band edge, level or trapping that they would bring is left out.", "The study in r²SCAN has these doubts. The closed shell at a charge of −1 came out unstable beside a stable open one, from whose structure it wasn't started. So a lower form or spin of it may have been missed, and its energy and levels aren't settled. That charge may be the lowest in mid-gap, so the energy there isn't settled. The hybrid ran only on its structures, so a level beside a charge of −1 isn't settled here either.", "As the Fermi level rises through the gap, the defect's charge seems to go from +1 to 0, then −2, then −3. (+1/0) lies 0.76 eV above the valence-band top and 3.00 eV below the conduction-band bottom. (0/−2) isn't settled, and came out 2.05 eV above the valence-band top and 1.71 eV below the conduction-band bottom. It takes more than one electron at once (negative U), and there the charge −1 lies 0.30 eV higher. (−2/−3) lies 2.22 eV above the valence-band top and 1.53 eV below the conduction-band bottom.", "Counting from the valence-band top, the study from r²SCAN's energies, in the same gap, has (+1/0) at 0.50 eV; (0/−2) at 1.91 eV; (−2/−3) at 2.16 eV. Not all of that study's levels are settled.", "At a charge of −3, it has 4 O at 2.03 to 2.11 Å, where Mo had 4 O at 1.74 to 1.79 Å, and one O atom has moved 0.8 Å away from the defect's site. At a charge of −2, with one unpaired electron and 85% of the atoms' spin on one O, it has 4 O at 2.04 to 2.20 Å, where Mo had 4 O at 1.74 to 1.79 Å, and one O atom has moved 0.7 Å away from the defect's site. At a charge of 0, with one unpaired electron and 96% of the atoms' spin on two O, it has 4 O at 2.03 to 2.35 Å and 1 Cl at 2.79 Å, where Mo had 4 O at 1.74 to 1.79 Å, and lies 1.0 Å off the site, and one O atom has moved 1.4 Å off its site, and two O have formed a bond of 1.36 Å. At a charge of +1, it has 4 O at 2.03 to 2.37 Å and 1 Cl at 2.77 Å, where Mo had 4 O at 1.74 to 1.79 Å, and lies 0.6 Å off the site, and 2 Cl atoms have moved 1.1 to 1.3 Å off their sites, and one Cl and one O have formed a bond of 1.68 Å.", "At a charge of 0, HSE06 leaves a force of 1.4 eV/Å, net of any in the perfect cell, on an atom, so that state might gain up to some tenths of an eV by relaxing.", "In the study in r²SCAN, the last hole at a charge of +1 is bound hardly more deeply, if at all, than one that traps itself in the perfect crystal, which gains 0.87 eV with its self-interaction avoided. So it may belong or pass to the host, and that charge may not be stable. In such a compound of Mo, HSE06's gap may be too wide as well as too narrow, and the levels' depths err with it."]}, "run_times": {"this_property": ["Our DFT code, r²SCAN single point (14 atoms, 48 k-points): 9 s on 4 vCPUs (AMD EPYC).", "Our DFT code, HSE06 single point with band energies (14 atoms, 48 k-points, bands at 5 k-points): 2.3 min on 16 vCPUs (AMD EPYC).", "Our DFT code, r²SCAN single point with band energies (14 atoms, 84 k-points, bands at 4 k-points): 12 s on 4 vCPUs (AMD EPYC).", "Our DFT code, r²SCAN DFPT Γ-point phonons, permittivity and Born charges with their ground state (14 atoms, 48 k-points): 4.8 min on 16 vCPUs (AMD EPYC).", "pydefect, finite-size charge corrections, 25 runs: 2 to 4 s each on 4 vCPUs, summing to 61 s.", "Its runs, timed or not, include those on the perfect crystal, and the semilocal search for the defect's structures."]}}